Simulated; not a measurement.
{"formula": "Na6VH8", "space_group": "Fm-3m", "property": "magnetic ordering temperature, exchange couplings and magnons", "method": {"name": "r²SCAN fit to collinear orders' energies, with a classical Monte Carlo", "program": "The DFT code and UppASD 6.0.2", "known_error": "On insulators in our tests, it came within a quarter of the measured ordering temperature for 8 of 17, and was mostly too high."}, "notes": ["The couplings are from the energies of collinear orders, with the relaxed crystal held. 4 runs were made, in cells of up to 30 atoms. The k-meshes have 36 points.", "They are fitted to E = −Σ J e·e over pairs of unit vectors, so a positive J favours parallel spins. There are 2 couplings, out to 9.3 Å, which take in those of longer bonds. They have as many terms as there are energies, so nothing tests the fit.", "The magnons are from linear spin-wave theory without anisotropy.", "The Curie–Weiss temperature is much rougher than an ordering temperature, and can have the wrong sign where couplings compete.", "A coupling's neighbours are the number of such pairs that an atom of its first site has, on average.", "With the same couplings, quantum spins S would have mean-field and Curie–Weiss temperatures (S + 1)/S times as large as these classical ones.", "The remaining notes are on the crystal's structure and ground state.", "r²SCAN can choose the wrong magnetic order, or give one to a crystal that really has none."], "caution": "Some of these results are doubtful; see the notes after them.", "values": {"neel_temperature_K": null, "mean_field_temperature_K": 8.8, "curie_weiss_temperature_K": -26, "model_keeps_the_order": true, "magnon_bandwidth_meV": 3.0, "fastest_magnon_speed_km_per_s": 2.1, "slowest_magnon_speed_km_per_s": 0.09, "mean_spins_with_what_they_induce_μB": {"V": 3.0}, "chief_couplings": [{"pair": "V–V", "distance_Å": 6.59, "neighbours": 12, "spins": "67% opposed", "J_meV": -0.57}, {"pair": "V–V", "distance_Å": 9.32, "neighbours": 6, "spins": "parallel", "J_meV": 0.0}]}, "structure": {"cell": {"a": 9.32}, "sites": [["Na", "24d", 0, 0.25, 0.25], ["V", "4a", 0, 0, 0], ["H", "8c", 0.25, 0.25, 0.25], ["H", "24e", 0.2042, 0, 0]], "relaxed_in": "r²SCAN", "starting_structure": "a calculated one, made by putting other elements into a structure from the Materials Project or the Crystallography Open Database and relaxing it with the learned potential PET-OMat"}, "ground_state": {"method": "r²SCAN", "program": "dft", "energy_above_hull_meV_per_atom": 0, "magnetic_order": "antiferromagnetic"}, "notes_on_the_results": {"notes": ["All of one atom's couplings add up to: V +2.28 meV. In such a sum each counts as positive where it favours this order. In the model, parallel spins lie 4.5 meV per spin above this order, with the structure held.", "In the model this order is stable against every small turn, so no spiral, canting or other order lies lower.", "In a classical Monte Carlo (UppASD) it orders at 3.0 K, against 8.8 K in mean field. In two directions or three the order has next to no stiffness against a slow twist, since its couplings are weak there, or cancel. The Monte Carlo's figure then rests on what little holds the order together, and on the shape of the sample that was simulated, so it isn't given as a value. Whether and where the real crystal orders would also depend on quantum fluctuations and on the anisotropy, which is left out.", "The remaining notes are on the crystal's structure and ground state.", "Without a U, the gap in r²SCAN of a compound with moments on an open d shell can be several times too narrow."]}, "run_times": {"this_property": ["r²SCAN single point, 4 runs (30 atoms, 36 k-points, spin-polarised): 6 to 10 s each on 4 vCPUs (AMD EPYC), summing to 31 s.", "UppASD, classical Heisenberg Monte Carlo temperature scan with the model's ground state and spin waves (2 spins and 18 couplings per cell, supercells of some thousands of spins): 19 s on 16 vCPUs (Intel Xeon).", "Together these used 7.1 vCPU-minutes."]}}